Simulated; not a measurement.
{"series": "On fluorides and fluorinated surfaces, a metal atom takes 3 tfac in exchange for the surface's halide", "what_changes": "the surface", "about": "These values are gathered from the members' own records, and the series may have further members that aren't given here. A pair of members is compared in the methods that have both. The methods disagree on it if two put it in opposite orders, each by more than any stated margin, and it's otherwise too close to tell if one is within that margin. Signs are counted likewise. A percentage is null where the mean size is within the margin. Agreement between methods doesn't show that they're right.", "quantities": [{"quantity": "the energy to take up the last ligand from its acid, in eV", "methods_and_checks": ["A model of a step in thermal atomic layer etching. Materials and reagents are varied systematically, so this pair needn't be a known or workable etch. Each value is the energy of its equation's right side less the left, so a large positive one is a very unfavourable step. What isn't in square brackets is a gas. Each gas is the one written molecule, though some would condense or form dimers, as those of Al and Ga do strongly. Plane-wave PAW DFT, with no zero-point terms. Learned potentials proposed the structures, r²SCAN+rVV10 converged them, and any other method is a single point on those. RPBE has no dispersion term, so can put a state that dispersion binds, as it does a large adsorbed molecule, far too high. This sort missed our check against the temperatures at which chlorosilanes and TiCl₄ begin to etch fluoride powders, which tests only an order. Over 17 cases, the energy of an atom's whole removal from one flat face in r²SCAN+rVV10 put 28 of 38 like pairs (74%) in the measured order, where the mark was 75% and chance gives 50%. Those cases rest on seven slabs, and no other ligand or sort of surface was tested. With two or more ligands on the atom, one search alone can miss a far lower form. "], "members": [{"member": "GaF₃(01-12) at its fivefold site", "note": "[Ga with 2 tfac] + Htfac → [Ga with 3 tfac] + HF. tfac is trifluoroacetylacetonate. By a learned potential, the surface with 3 tfac on its Ga atom and 3 F fewer is metastable by about 3.4 eV.", "r²SCAN+rVV10": 1.02, "HSE06-D3(BJ)": 1.08, "rev-vdW-DF2": 1.05, "RPBE": 1.62, "ωB97M-V": 0.88}, {"member": "HfF₄(100)", "note": "[Hf with 2 tfac] + Htfac → [Hf with 3 tfac] + HF. tfac is trifluoroacetylacetonate. By a learned potential, the surface with 3 tfac on its Hf atom and 3 F fewer is metastable by about 0.5 eV. Its own record lists a doubt.", "r²SCAN+rVV10": 0.19, "HSE06-D3(BJ)": 0.42, "rev-vdW-DF2": 0.49, "RPBE": 2.03, "ωB97M-V": 0.07}, {"member": "InF₃(01-12)", "note": "[In with 2 tfac] + Htfac → [In with 3 tfac] + HF. With 2 tfac, 1 of the surface's own F has gone to a new site, and that state's energy includes this, on which the methods can differ much. With 3 tfac, the In atom has moved 5.3 Å from its site, and is already partly removed. tfac is trifluoroacetylacetonate. By a learned potential, the surface with 3 tfac on its In atom and 3 F fewer is metastable by about 0.4 eV. Its own record lists a doubt.", "HSE06-D3(BJ)": 0.8, "rev-vdW-DF2": 0.56, "ωB97M-V": 0.38}, {"member": "LaF₃(0001)", "note": "[La with 2 tfac] + Htfac → [La with 3 tfac] + HF. With 3 tfac, a ligand is mainly bonded to a neighbouring La atom. tfac is trifluoroacetylacetonate. By a learned potential, the surface with 3 tfac on its La atom and 3 F fewer is metastable by about 0.9 eV. Its own record lists a doubt.", "r²SCAN+rVV10": 0.51, "rev-vdW-DF2": 0.57, "ωB97M-V": 0.38}, {"member": "ScF₃(100) at its fivefold site", "note": "[Sc with 2 tfac] + Htfac → [Sc with 3 tfac] + HF. With 3 tfac, the Sc atom has moved 2.8 Å from its site, and is already partly removed. tfac is trifluoroacetylacetonate. By a learned potential, the surface with 3 tfac on its Sc atom and 3 F fewer is metastable by about 2.7 eV. Its own record lists a doubt.", "r²SCAN+rVV10": 0.84, "HSE06-D3(BJ)": 1.04, "rev-vdW-DF2": 1.01, "RPBE": 1.73}, {"member": "SnF₄(001)", "note": "[Sn with 2 tfac] + Htfac → [Sn with 3 tfac] + HF. With 3 tfac, the Sn atom has moved 2.4 Å from its site, and is already partly removed. tfac is trifluoroacetylacetonate. By a learned potential, the surface with 3 tfac on its Sn atom and 3 F fewer is metastable by about 0.8 eV. Its own record lists a doubt.", "r²SCAN+rVV10": 0.64, "HSE06-D3(BJ)": 0.61, "rev-vdW-DF2": 0.82, "RPBE": 1.79, "ωB97M-V": 0.52}, {"member": "fluorinated bixbyite In₂O₃(111), with 3.4 F per nm²", "note": "[In with 2 tfac] + Htfac → [In with 3 tfac] + HF. With 2 tfac, 2 of the surface's own F have gone to new sites, and that state's energy includes this, on which the methods can differ much. With 3 tfac, 3 of the surface's own F have gone to new sites, and that state's energy includes this, on which the methods can differ much. tfac is trifluoroacetylacetonate. By a learned potential, the surface with 2 tfac on its In atom and 2 F fewer is metastable by about 1.1 eV.", "r²SCAN+rVV10": 0.48, "rev-vdW-DF2": 0.71, "RPBE": 2.11, "ωB97M-V": 0.36}, {"member": "fluorinated monoclinic HfO₂(-111), with 18.3 F per nm²", "note": "[Hf with 2 tfac] + Htfac → [Hf with 3 tfac] + HF. An O and an F have also traded sites 8 Å from that atom, which gives 0.2 eV of that gain. With 2 tfac, 1 of the surface's own O has changed site. That state's energy includes this, on which the methods can differ much. With 3 tfac, 1 of the surface's own O has changed site. That state's energy includes this, on which the methods can differ much. With 3 tfac, the Hf atom has moved 6.6 Å from its place in the rebuilt surface. tfac is trifluoroacetylacetonate. The whole face can rebuild to a lower form. Its own record lists a doubt.", "r²SCAN+rVV10": 0.04, "HSE06-D3(BJ)": 0.0, "rev-vdW-DF2": 0.18, "RPBE": 1.06, "ωB97M-V": -0.02}, {"member": "fluorinated monoclinic ZrO₂(-111), with 18.0 F per nm²", "note": "[Zr with 2 tfac] + Htfac → [Zr with 3 tfac] + HF. It starts from a rebuilt surface, 0.85 eV below the prepared one in r²SCAN+rVV10, in which the Zr atom has already come out onto the surface, 6.4 Å from its site, and has 6 F as neighbours. An O and an F have also traded sites 8 Å from that atom, which gives 0.2 eV of that gain. With 2 tfac, 1 of the surface's own O has changed site. That state's energy includes this, on which the methods can differ much. With 3 tfac, 1 of the surface's own O has changed site. That state's energy includes this, on which the methods can differ much. With 3 tfac, the Zr atom has moved 6.6 Å from its place in the rebuilt surface. tfac is trifluoroacetylacetonate. The whole face can rebuild to a lower form. Its own record lists a doubt.", "r²SCAN+rVV10": 0.08, "HSE06-D3(BJ)": -0.02, "RPBE": 0.97, "ωB97M-V": 0.0}, {"member": "fluorinated rutile SnO₂(110), with 9.3 F per nm²", "note": "[Sn with 2 tfac] + Htfac → [Sn with 3 tfac] + HF. With 2 tfac, 2 of the surface's own O have changed site. That state's energy includes this, on which the methods can differ much. With 2 tfac, the Sn atom has moved 2.1 Å from its site, and is already partly removed. With 3 tfac, 2 of the surface's own O have changed site. That state's energy includes this, on which the methods can differ much. With 3 tfac, the Sn atom has moved 6.3 Å from its site, and is already partly removed. tfac is trifluoroacetylacetonate. By a learned potential, the surface with 2 tfac on its Sn atom and 2 F fewer is metastable by about 0.8 eV. Its own record lists a doubt.", "r²SCAN+rVV10": 0.22, "HSE06-D3(BJ)": 0.2, "rev-vdW-DF2": 0.3, "RPBE": 0.99, "ωB97M-V": 0.05}, {"member": "fluorinated β-Ga₂O₃(010), with 11.6 F per nm²", "note": "[Ga with 2 tfac] + Htfac → [Ga with 3 tfac] + HF. With 3 tfac, a ligand is mainly bonded to a neighbouring Ga atom. tfac is trifluoroacetylacetonate. By a learned potential, the surface with 3 tfac on its Ga atom and 3 F fewer is metastable by about 1.6 eV. The whole face can rebuild to a lower form. Its own record lists a doubt.", "r²SCAN+rVV10": 0.58, "HSE06-D3(BJ)": 0.69, "ωB97M-V": 0.33}, {"member": "α-AlF₃(01-12) at its fivefold site", "note": "[Al with 2 tfac] + Htfac → [Al with 3 tfac] + HF. tfac is trifluoroacetylacetonate. By a learned potential, the surface with 3 tfac on its Al atom and 3 F fewer is metastable by about 2.5 eV.", "r²SCAN+rVV10": 1.16, "HSE06-D3(BJ)": 1.32, "rev-vdW-DF2": 1.2}, {"member": "α-AlF₃(01-12) at its sixfold site", "note": "[Al with 2 tfac] + Htfac → [Al with 3 tfac] + HF. With 3 tfac, the Al atom has moved 2.1 Å from its site, and is already partly removed. tfac is trifluoroacetylacetonate. By a learned potential, the surface with 3 tfac on its Al atom and 3 F fewer is metastable by about 1.5 eV. Its own record lists a doubt.", "r²SCAN+rVV10": 1.03, "HSE06-D3(BJ)": 0.85, "rev-vdW-DF2": 0.97, "RPBE": 1.37, "ωB97M-V": 0.88}, {"member": "α-AlF₃(01-12) with one added AlF₃ unit", "note": "[Al with 2 tfac] + Htfac → [Al with 3 tfac] + HF. tfac is trifluoroacetylacetonate. By a learned potential, the surface with 3 tfac on its Al atom and 3 F fewer is metastable by about 0.9 eV.", "r²SCAN+rVV10": -0.18, "HSE06-D3(BJ)": -0.08, "rev-vdW-DF2": 0.0, "RPBE": 1.02, "ωB97M-V": -0.27}, {"member": "β-ZrF₄(100)", "note": "[Zr with 2 tfac] + Htfac → [Zr with 3 tfac] + HF. tfac is trifluoroacetylacetonate. By a learned potential, the surface with 3 tfac on its Zr atom and 3 F fewer is metastable by about 0.6 eV. Its own record lists a doubt.", "r²SCAN+rVV10": 0.18, "HSE06-D3(BJ)": 0.39, "rev-vdW-DF2": 0.5, "RPBE": 2.06, "ωB97M-V": 0.11}, {"member": "β-ZrF₄(100) with one added ZrF₄ unit", "note": "[Zr with 2 tfac] + Htfac → [Zr with 3 tfac] + HF. It starts from a rebuilt surface, 0.06 eV below the prepared one in r²SCAN+rVV10, in which the Zr atom has 6 F as neighbours. HSE06-D3(BJ), rev-vdW-DF2 and above all RPBE put the prepared surface below the rebuilt one, which shifts their values wherever only one side is rebuilt. With 2 tfac, 1 of the surface's own F has gone to a new site, and that state's energy includes this, on which the methods can differ much. With 3 tfac, 1 of the surface's own F has gone to a new site, and that state's energy includes this, on which the methods can differ much. tfac is trifluoroacetylacetonate. Its own record lists a doubt.", "r²SCAN+rVV10": -0.07, "HSE06-D3(BJ)": 0.1, "rev-vdW-DF2": 0.12, "RPBE": 1.37, "ωB97M-V": -0.18}]}, {"quantity": "the energy for the atom to leave with its ligands, in eV", "methods_and_checks": ["A model of a step in thermal atomic layer etching. Materials and reagents are varied systematically, so this pair needn't be a known or workable etch. Each value is the energy of its equation's right side less the left, so a large positive one is a very unfavourable step. What isn't in square brackets is a gas. Each gas is the one written molecule, though some would condense or form dimers, as those of Al and Ga do strongly. Plane-wave PAW DFT, with no zero-point terms. Learned potentials proposed the structures, r²SCAN+rVV10 converged them, and any other method is a single point on those. RPBE has no dispersion term, so can put a state that dispersion binds, as it does a large adsorbed molecule, far too high. This sort missed our check against the temperatures at which chlorosilanes and TiCl₄ begin to etch fluoride powders, which tests only an order. Over 17 cases, the energy of an atom's whole removal from one flat face in r²SCAN+rVV10 put 28 of 38 like pairs (74%) in the measured order, where the mark was 75% and chance gives 50%. Those cases rest on seven slabs, and no other ligand or sort of surface was tested. With two or more ligands on the atom, one search alone can miss a far lower form. "], "members": [{"member": "GaF₃(01-12) at its fivefold site", "note": "[Ga with 3 tfac] → [vacancy] + Ga(tfac)₃. By a learned potential, the surface with 3 tfac on its Ga atom and 3 F fewer is metastable by about 3.4 eV. In r²SCAN+rVV10 the vacancy can heal by 1.1 eV.", "r²SCAN+rVV10": 3.04, "HSE06-D3(BJ)": 2.22, "RPBE": -1.72, "ωB97M-V": 3.0}, {"member": "HfF₄(100)", "note": "[Hf with 3 tfac] → [vacancy] + HfF(tfac)₃. By a learned potential, the surface with 3 tfac on its Hf atom and 3 F fewer is metastable by about 0.5 eV. Its own record lists a doubt.", "r²SCAN+rVV10": 4.34, "HSE06-D3(BJ)": 3.61, "rev-vdW-DF2": 2.82, "ωB97M-V": 4.46}, {"member": "InF₃(01-12)", "note": "[In with 3 tfac] → [vacancy] + In(tfac)₃. With 3 tfac, the In atom has moved 5.3 Å from its site, and is already partly removed. By a learned potential, the surface with 3 tfac on its In atom and 3 F fewer is metastable by about 0.4 eV. Its own record lists a doubt.", "r²SCAN+rVV10": 2.85, "HSE06-D3(BJ)": 2.11, "rev-vdW-DF2": 1.94, "RPBE": -1.56, "ωB97M-V": 2.77}, {"member": "LaF₃(0001)", "note": "[La with 3 tfac] → [vacancy] + La(tfac)₃. With 3 tfac, a ligand is mainly bonded to a neighbouring La atom. By a learned potential, the surface with 3 tfac on its La atom and 3 F fewer is metastable by about 0.9 eV. Its own record lists a doubt.", "r²SCAN+rVV10": 5.16, "HSE06-D3(BJ)": 4.62, "rev-vdW-DF2": 3.98, "RPBE": -1.07, "ωB97M-V": 5.45}, {"member": "ScF₃(100) at its fivefold site", "note": "[Sc with 3 tfac] → [vacancy] + Sc(tfac)₃. With 3 tfac, the Sc atom has moved 2.8 Å from its site, and is already partly removed. By a learned potential, the surface with 3 tfac on its Sc atom and 3 F fewer is metastable by about 2.7 eV. In r²SCAN+rVV10 the vacancy can heal by 0.5 eV. Its own record lists a doubt.", "r²SCAN+rVV10": 3.45, "HSE06-D3(BJ)": 3.35, "rev-vdW-DF2": 2.81, "RPBE": 0.34, "ωB97M-V": 3.46}, {"member": "SnF₄(001)", "note": "[Sn with 3 tfac] → [vacancy] + SnF(tfac)₃. With 3 tfac, the Sn atom has moved 2.4 Å from its site, and is already partly removed. By a learned potential, the surface with 3 tfac on its Sn atom and 3 F fewer is metastable by about 0.8 eV. Its own record lists a doubt.", "r²SCAN+rVV10": 3.64, "HSE06-D3(BJ)": 3.07, "rev-vdW-DF2": 2.67, "RPBE": -0.39, "ωB97M-V": 3.53}, {"member": "fluorinated bixbyite In₂O₃(111), with 3.4 F per nm²", "note": "[In with 3 tfac] → [vacancy] + In(tfac)₃. With 3 tfac, 3 of the surface's own F have gone to new sites, and that state's energy includes this, on which the methods can differ much. By a learned potential, the surface with 3 tfac on its In atom and 3 F fewer is metastable by about 1.0 eV.", "r²SCAN+rVV10": 4.34, "HSE06-D3(BJ)": 4.1, "rev-vdW-DF2": 2.96, "ωB97M-V": 4.57}, {"member": "fluorinated monoclinic HfO₂(-111), with 18.3 F per nm²", "note": "[Hf with 3 tfac] → [vacancy] + HfF(tfac)₃. An O and an F have also traded sites 8 Å from that atom, which gives 0.2 eV of that gain. With 3 tfac, 1 of the surface's own O has changed site. That state's energy includes this, on which the methods can differ much. With 3 tfac, the Hf atom has moved 6.6 Å from its place in the rebuilt surface. The whole face can rebuild to a lower form. Its own record lists a doubt.", "r²SCAN+rVV10": 3.8, "HSE06-D3(BJ)": 3.7, "rev-vdW-DF2": 2.84, "RPBE": -0.4, "ωB97M-V": 3.91}, {"member": "fluorinated monoclinic ZrO₂(-111), with 18.0 F per nm²", "note": "[Zr with 3 tfac] → [vacancy] + ZrF(tfac)₃. It starts from a rebuilt surface, 0.85 eV below the prepared one in r²SCAN+rVV10, in which the Zr atom has already come out onto the surface, 6.4 Å from its site, and has 6 F as neighbours. An O and an F have also traded sites 8 Å from that atom, which gives 0.2 eV of that gain. With 3 tfac, 1 of the surface's own O has changed site. That state's energy includes this, on which the methods can differ much. With 3 tfac, the Zr atom has moved 6.6 Å from its place in the rebuilt surface. The whole face can rebuild to a lower form. Its own record lists a doubt.", "r²SCAN+rVV10": 3.62, "HSE06-D3(BJ)": 3.68, "rev-vdW-DF2": 2.82, "RPBE": -0.39, "ωB97M-V": 3.8}, {"member": "fluorinated rutile SnO₂(110), with 9.3 F per nm²", "note": "[Sn with 3 tfac] → [vacancy] + SnF(tfac)₃. With 3 tfac, 2 of the surface's own O have changed site. That state's energy includes this, on which the methods can differ much. With 3 tfac, the Sn atom has moved 6.3 Å from its site, and is already partly removed. Its own record lists a doubt.", "r²SCAN+rVV10": 4.64, "HSE06-D3(BJ)": 4.59, "rev-vdW-DF2": 3.58, "RPBE": 0.45, "ωB97M-V": 4.91}, {"member": "fluorinated β-Ga₂O₃(010), with 11.6 F per nm²", "note": "[Ga with 3 tfac] → [vacancy] + Ga(tfac)₃. With 3 tfac, a ligand is mainly bonded to a neighbouring Ga atom. By a learned potential, the surface with 3 tfac on its Ga atom and 3 F fewer is metastable by about 1.6 eV. In r²SCAN+rVV10 the vacancy can heal by 1.2 eV. The whole face can rebuild to a lower form. Its own record lists a doubt.", "r²SCAN+rVV10": 4.02, "HSE06-D3(BJ)": 3.3, "rev-vdW-DF2": 2.69, "ωB97M-V": 4.25}, {"member": "α-AlF₃(01-12) at its fivefold site", "note": "[Al with 3 tfac] → [vacancy] + Al(tfac)₃. By a learned potential, the surface with 3 tfac on its Al atom and 3 F fewer is metastable by about 2.5 eV. In r²SCAN+rVV10 the vacancy can heal by 0.7 eV.", "r²SCAN+rVV10": 3.9, "HSE06-D3(BJ)": 2.99, "rev-vdW-DF2": 2.77, "ωB97M-V": 3.72}, {"member": "α-AlF₃(01-12) at its sixfold site", "note": "[Al with 3 tfac] → [vacancy] + Al(tfac)₃. With 3 tfac, the Al atom has moved 2.1 Å from its site, and is already partly removed. By a learned potential, the surface with 3 tfac on its Al atom and 3 F fewer is metastable by about 1.5 eV. In r²SCAN+rVV10 the vacancy can heal by 0.8 eV. Its own record lists a doubt.", "r²SCAN+rVV10": 4.83, "HSE06-D3(BJ)": 4.05, "rev-vdW-DF2": 3.64, "RPBE": -0.23, "ωB97M-V": 4.7}, {"member": "α-AlF₃(01-12) with one added AlF₃ unit", "note": "[Al with 3 tfac] → [vacancy] + Al(tfac)₃. By a learned potential, the surface with 3 tfac on its Al atom and 3 F fewer is metastable by about 0.9 eV.", "r²SCAN+rVV10": 3.97, "HSE06-D3(BJ)": 3.24, "rev-vdW-DF2": 2.99, "RPBE": -0.25, "ωB97M-V": 3.81}, {"member": "β-ZrF₄(100)", "note": "[Zr with 3 tfac] → [vacancy] + ZrF(tfac)₃. By a learned potential, the surface with 3 tfac on its Zr atom and 3 F fewer is metastable by about 0.6 eV. Its own record lists a doubt.", "r²SCAN+rVV10": 4.06, "HSE06-D3(BJ)": 3.43, "rev-vdW-DF2": 2.61, "RPBE": -2.14, "ωB97M-V": 4.15}, {"member": "β-ZrF₄(100) with one added ZrF₄ unit", "note": "[Zr with 3 tfac] → [vacancy] + ZrF(tfac)₃. It starts from a rebuilt surface, 0.06 eV below the prepared one in r²SCAN+rVV10, in which the Zr atom has 6 F as neighbours. HSE06-D3(BJ), rev-vdW-DF2 and above all RPBE put the prepared surface below the rebuilt one, which shifts their values wherever only one side is rebuilt. With 3 tfac, 1 of the surface's own F has gone to a new site, and that state's energy includes this, on which the methods can differ much. Its own record lists a doubt.", "r²SCAN+rVV10": 3.0, "HSE06-D3(BJ)": 2.55, "rev-vdW-DF2": 2.15, "RPBE": -0.91, "ωB97M-V": 3.07}]}, {"quantity": "the energy of the whole removal from this site, in eV", "methods_and_checks": ["A model of a step in thermal atomic layer etching. Materials and reagents are varied systematically, so this pair needn't be a known or workable etch. Each value is the energy of its equation's right side less the left, so a large positive one is a very unfavourable step. What isn't in square brackets is a gas. Each gas is the one written molecule, though some would condense or form dimers, as those of Al and Ga do strongly. Plane-wave PAW DFT, with no zero-point terms. Learned potentials proposed the structures, r²SCAN+rVV10 converged them, and any other method is a single point on those. RPBE has no dispersion term, so can put a state that dispersion binds, as it does a large adsorbed molecule, far too high. This sort missed our check against the temperatures at which chlorosilanes and TiCl₄ begin to etch fluoride powders, which tests only an order. Over 17 cases, the energy of an atom's whole removal from one flat face in r²SCAN+rVV10 put 28 of 38 like pairs (74%) in the measured order, where the mark was 75% and chance gives 50%. Those cases rest on seven slabs, and no other ligand or sort of surface was tested. With two or more ligands on the atom, one search alone can miss a far lower form. "], "members": [{"member": "GaF₃(01-12) at its fivefold site", "note": "[surface] + 3 Htfac → [vacancy] + Ga(tfac)₃ + 3 HF. In r²SCAN+rVV10 the vacancy can heal by 1.1 eV.", "r²SCAN+rVV10": 3.34, "HSE06-D3(BJ)": 2.96, "rev-vdW-DF2": 2.72, "RPBE": 2.1, "ωB97M-V": 3.02}, {"member": "HfF₄(100)", "note": "[surface] + 3 Htfac → [vacancy] + HfF(tfac)₃ + 3 HF. Its own record lists a doubt.", "r²SCAN+rVV10": 3.17, "HSE06-D3(BJ)": 2.85, "rev-vdW-DF2": 2.56, "RPBE": 1.73, "ωB97M-V": 2.95}, {"member": "InF₃(01-12)", "note": "[surface] + 3 Htfac → [vacancy] + In(tfac)₃ + 3 HF. Its own record lists a doubt.", "r²SCAN+rVV10": 3.02, "HSE06-D3(BJ)": 2.69, "RPBE": 1.85, "ωB97M-V": 2.71}, {"member": "LaF₃(0001)", "note": "[surface] + 3 Htfac → [vacancy] + La(tfac)₃ + 3 HF. Its own record lists a doubt.", "r²SCAN+rVV10": 5.44, "HSE06-D3(BJ)": 4.83, "rev-vdW-DF2": 4.68, "RPBE": 2.84, "ωB97M-V": 5.28}, {"member": "ScF₃(100) at its fivefold site", "note": "[surface] + 3 Htfac → [vacancy] + Sc(tfac)₃ + 3 HF. In r²SCAN+rVV10 the vacancy can heal by 0.5 eV. Its own record lists a doubt.", "r²SCAN+rVV10": 3.6, "HSE06-D3(BJ)": 4.05, "rev-vdW-DF2": 3.66, "RPBE": 4.08, "ωB97M-V": 3.41}, {"member": "SnF₄(001)", "note": "[surface] + 3 Htfac → [vacancy] + SnF(tfac)₃ + 3 HF. Its own record lists a doubt.", "r²SCAN+rVV10": 4.12, "HSE06-D3(BJ)": 3.78, "rev-vdW-DF2": 3.17, "RPBE": 2.37, "ωB97M-V": 3.73}, {"member": "fluorinated bixbyite In₂O₃(111), with 3.4 F per nm²", "note": "[surface] + 3 Htfac → [vacancy] + In(tfac)₃ + 3 HF.", "r²SCAN+rVV10": 4.81, "HSE06-D3(BJ)": 4.45, "rev-vdW-DF2": 4.15, "RPBE": 3.24, "ωB97M-V": 4.72}, {"member": "fluorinated monoclinic HfO₂(-111), with 18.3 F per nm²", "note": "[surface] + 3 Htfac → [vacancy] + HfF(tfac)₃ + 3 HF. An O and an F have also traded sites 8 Å from that atom, which gives 0.2 eV of that gain. The whole face can rebuild to a lower form. Its own record lists a doubt.", "r²SCAN+rVV10": 2.3, "HSE06-D3(BJ)": 2.21, "rev-vdW-DF2": 2.06, "RPBE": 1.96, "ωB97M-V": 2.13}, {"member": "fluorinated monoclinic ZrO₂(-111), with 18.0 F per nm²", "note": "[surface] + 3 Htfac → [vacancy] + ZrF(tfac)₃ + 3 HF. It starts from a rebuilt surface, 0.85 eV below the prepared one in r²SCAN+rVV10, in which the Zr atom has already come out onto the surface, 6.4 Å from its site, and has 6 F as neighbours. An O and an F have also traded sites 8 Å from that atom, which gives 0.2 eV of that gain. The whole face can rebuild to a lower form. Its own record lists a doubt.", "r²SCAN+rVV10": 2.32, "HSE06-D3(BJ)": 2.22, "rev-vdW-DF2": 2.08, "RPBE": 1.92, "ωB97M-V": 2.14}, {"member": "fluorinated rutile SnO₂(110), with 9.3 F per nm²", "note": "[surface] + 3 Htfac → [vacancy] + SnF(tfac)₃ + 3 HF. Its own record lists a doubt.", "r²SCAN+rVV10": 5.51, "HSE06-D3(BJ)": 5.47, "rev-vdW-DF2": 4.59, "RPBE": 3.57, "ωB97M-V": 5.42}, {"member": "fluorinated β-Ga₂O₃(010), with 11.6 F per nm²", "note": "[surface] + 3 Htfac → [vacancy] + Ga(tfac)₃ + 3 HF. In r²SCAN+rVV10 the vacancy can heal by 1.2 eV. The whole face can rebuild to a lower form. Its own record lists a doubt.", "r²SCAN+rVV10": 3.55, "HSE06-D3(BJ)": 3.08, "rev-vdW-DF2": 2.97, "RPBE": 2.03, "ωB97M-V": 3.38}, {"member": "α-AlF₃(01-12) at its fivefold site", "note": "[surface] + 3 Htfac → [vacancy] + Al(tfac)₃ + 3 HF. In r²SCAN+rVV10 the vacancy can heal by 0.7 eV.", "r²SCAN+rVV10": 4.34, "HSE06-D3(BJ)": 3.93, "rev-vdW-DF2": 3.73, "RPBE": 2.99, "ωB97M-V": 3.96}, {"member": "α-AlF₃(01-12) at its sixfold site", "note": "[surface] + 3 Htfac → [vacancy] + Al(tfac)₃ + 3 HF. In r²SCAN+rVV10 the vacancy can heal by 0.8 eV. Its own record lists a doubt.", "r²SCAN+rVV10": 4.4, "HSE06-D3(BJ)": 4.0, "rev-vdW-DF2": 3.79, "RPBE": 3.07, "ωB97M-V": 4.02}, {"member": "α-AlF₃(01-12) with one added AlF₃ unit", "note": "[surface] + 3 Htfac → [vacancy] + Al(tfac)₃ + 3 HF.", "r²SCAN+rVV10": 2.15, "HSE06-D3(BJ)": 1.89, "rev-vdW-DF2": 1.83, "RPBE": 1.57, "ωB97M-V": 1.82}, {"member": "β-ZrF₄(100)", "note": "[surface] + 3 Htfac → [vacancy] + ZrF(tfac)₃ + 3 HF. Its own record lists a doubt.", "r²SCAN+rVV10": 3.12, "HSE06-D3(BJ)": 2.85, "rev-vdW-DF2": 2.54, "RPBE": 1.68, "ωB97M-V": 2.93}, {"member": "β-ZrF₄(100) with one added ZrF₄ unit", "note": "[surface] + 3 Htfac → [vacancy] + ZrF(tfac)₃ + 3 HF. It starts from a rebuilt surface, 0.06 eV below the prepared one in r²SCAN+rVV10, in which the Zr atom has 6 F as neighbours. HSE06-D3(BJ), rev-vdW-DF2 and above all RPBE put the prepared surface below the rebuilt one, which shifts their values wherever only one side is rebuilt. Its own record lists a doubt.", "r²SCAN+rVV10": 1.77, "HSE06-D3(BJ)": 1.29, "ωB97M-V": 1.56}]}, {"quantity": "the energy of the whole removal from the bulk crystal, in eV", "methods_and_checks": ["A model of a step in thermal atomic layer etching. Materials and reagents are varied systematically, so this pair needn't be a known or workable etch. Each value is the energy of its equation's right side less the left, so a large positive one is a very unfavourable step. What isn't in square brackets is a gas. Each gas is the one written molecule, though some would condense or form dimers, as those of Al and Ga do strongly. Plane-wave PAW DFT, with no zero-point terms. Learned potentials proposed the structures, r²SCAN+rVV10 converged them, and any other method is a single point on those. RPBE has no dispersion term, so can put a state that dispersion binds, as it does a large adsorbed molecule, far too high. This sort missed our check against the temperatures at which chlorosilanes and TiCl₄ begin to etch fluoride powders, which tests only an order. Over 17 cases, the energy of an atom's whole removal from one flat face in r²SCAN+rVV10 put 28 of 38 like pairs (74%) in the measured order, where the mark was 75% and chance gives 50%. Those cases rest on seven slabs, and no other ligand or sort of surface was tested. With two or more ligands on the atom, one search alone can miss a far lower form. "], "members": [{"member": "GaF₃(01-12) at its fivefold site", "note": "[Ga's share of the crystal] + 3 Htfac → Ga(tfac)₃ + 3 HF. It doesn't depend on the face.", "r²SCAN+rVV10": 1.51, "HSE06-D3(BJ)": 1.26, "rev-vdW-DF2": 1.2, "RPBE": 0.96, "ωB97M-V": 1.23}, {"member": "HfF₄(100)", "note": "[Hf's share of the crystal] + 3 Htfac → HfF(tfac)₃ + 3 HF. It doesn't depend on the face. Its own record lists a doubt.", "r²SCAN+rVV10": 2.25, "HSE06-D3(BJ)": 2.01, "rev-vdW-DF2": 1.85, "RPBE": 1.41, "ωB97M-V": 2.04}, {"member": "InF₃(01-12)", "note": "[In's share of the crystal] + 3 Htfac → In(tfac)₃ + 3 HF. It doesn't depend on the face. Its own record lists a doubt.", "r²SCAN+rVV10": 1.83, "HSE06-D3(BJ)": 1.61, "rev-vdW-DF2": 1.55, "RPBE": 1.3, "ωB97M-V": 1.55}, {"member": "LaF₃(0001)", "note": "[La's share of the crystal] + 3 Htfac → La(tfac)₃ + 3 HF. It doesn't depend on the face. Its own record lists a doubt.", "r²SCAN+rVV10": 3.71, "HSE06-D3(BJ)": 3.37, "rev-vdW-DF2": 3.28, "RPBE": 2.18, "ωB97M-V": 3.51}, {"member": "ScF₃(100) at its fivefold site", "note": "[Sc's share of the crystal] + 3 Htfac → Sc(tfac)₃ + 3 HF. It doesn't depend on the face. Its own record lists a doubt.", "r²SCAN+rVV10": 2.33, "HSE06-D3(BJ)": 2.21, "rev-vdW-DF2": 2.15, "RPBE": 1.99, "ωB97M-V": 2.11}, {"member": "SnF₄(001)", "note": "[Sn's share of the crystal] + 3 Htfac → SnF(tfac)₃ + 3 HF. It doesn't depend on the face. Its own record lists a doubt.", "r²SCAN+rVV10": 1.68, "HSE06-D3(BJ)": 1.48, "rev-vdW-DF2": 1.36, "RPBE": 1.2, "ωB97M-V": 1.4}, {"member": "α-AlF₃(01-12) at its fivefold site", "note": "[Al's share of the crystal] + 3 Htfac → Al(tfac)₃ + 3 HF. It doesn't depend on the face.", "r²SCAN+rVV10": 2.07, "HSE06-D3(BJ)": 1.84, "RPBE": 1.56, "ωB97M-V": 1.76}, {"member": "α-AlF₃(01-12) at its sixfold site", "note": "[Al's share of the crystal] + 3 Htfac → Al(tfac)₃ + 3 HF. It doesn't depend on the face. Its own record lists a doubt.", "r²SCAN+rVV10": 2.07, "HSE06-D3(BJ)": 1.84, "RPBE": 1.56, "ωB97M-V": 1.76}, {"member": "α-AlF₃(01-12) with one added AlF₃ unit", "note": "[Al's share of the crystal] + 3 Htfac → Al(tfac)₃ + 3 HF. It doesn't depend on the face.", "r²SCAN+rVV10": 2.07, "HSE06-D3(BJ)": 1.84, "RPBE": 1.56, "ωB97M-V": 1.76}, {"member": "β-ZrF₄(100)", "note": "[Zr's share of the crystal] + 3 Htfac → ZrF(tfac)₃ + 3 HF. It doesn't depend on the face. Its own record lists a doubt.", "r²SCAN+rVV10": 2.26, "HSE06-D3(BJ)": 2.04, "rev-vdW-DF2": 1.87, "RPBE": 1.4, "ωB97M-V": 2.06}, {"member": "β-ZrF₄(100) with one added ZrF₄ unit", "note": "[Zr's share of the crystal] + 3 Htfac → ZrF(tfac)₃ + 3 HF. It doesn't depend on the face. Its own record lists a doubt.", "r²SCAN+rVV10": 2.26, "HSE06-D3(BJ)": 2.04, "rev-vdW-DF2": 1.87, "RPBE": 1.4, "ωB97M-V": 2.06}]}]}